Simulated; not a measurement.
{"formula": "SrPt3Sb2", "space_group": "C2/m", "property": "electric field gradients and quadrupole couplings", "method": {"name": "r²SCAN", "program": "dft", "known_error": "These runs use's own PAW data, which differ from the ground state's."}, "notes": ["The gradients are for atoms at rest. Vzz is the tensor's principal value of largest size. A coupling is the size of eQVzz/h, for the isotope's tabulated quadrupole moment Q (Stone, IAEA, INDC(NDS)-0833, 2021). A site's number counts its element's sites in the structure's order.", "Spin–orbit coupling is left out, which can move the gradients at and beside Pt and Sb. In our tests it moved some heavy elements' by next to nothing, and Bi's in Bi₂Se₃ by over half."], "caution": "Some of these results are doubtful; see the notes after them.", "values": {"sites": {"Sr1": {"Vzz_1e21_V_per_m2": 4.06, "asymmetry": 0.16, "isotope": "87Sr", "quadrupole_coupling_size_MHz": 30.0, "highest_NQR_line_MHz": 4.98}, "Sr2": {"Vzz_1e21_V_per_m2": -3.17, "asymmetry": 0.5, "isotope": "87Sr", "quadrupole_coupling_size_MHz": 23.4, "highest_NQR_line_MHz": 3.82}, "Pt1": {"Vzz_1e21_V_per_m2": 12.3, "asymmetry": 0.89, "Vzz_axis": "at 78° to its shortest bond (to Sb)"}, "Pt2": {"Vzz_1e21_V_per_m2": 8.05, "asymmetry": 0.12, "Vzz_axis": "at 55° to its shortest bond (to Sb)"}, "Pt3": {"Vzz_1e21_V_per_m2": 8.01, "asymmetry": 0.89, "Vzz_axis": "towards a neighbouring Sb"}, "Pt4": {"Vzz_1e21_V_per_m2": -14.5, "asymmetry": 0.78, "Vzz_axis": "towards a neighbouring Pt"}, "Pt5": {"Vzz_1e21_V_per_m2": -8.01, "asymmetry": 0.63, "Vzz_axis": "at 85° to its shortest bond (to Sb)"}, "Sb1": {"Vzz_1e21_V_per_m2": -10.5, "asymmetry": 0.09, "isotope": "121Sb", "quadrupole_coupling_size_MHz": 138, "highest_NQR_line_MHz": 41.2}, "Sb2": {"Vzz_1e21_V_per_m2": 8.02, "asymmetry": 0.84, "isotope": "121Sb", "quadrupole_coupling_size_MHz": 105, "highest_NQR_line_MHz": 28.6}, "Sb3": {"Vzz_1e21_V_per_m2": 4.58, "asymmetry": 0.06, "isotope": "121Sb", "quadrupole_coupling_size_MHz": 60.1, "highest_NQR_line_MHz": 18.0}}}, "structure": {"cell": {"a": 17.193, "b": 4.332, "c": 10.857, "beta": 105.78}, "sites": [["Sr", "2a", 0, 0, 0], ["Sr", "4i", 0.1529, 0, 0.7], ["Pt", "2d", 0, 0.5, 0.5], ["Pt", "4i", 0.0483, 0, 0.3706], ["Pt", "4i", 0.2114, 0, 0.3522], ["Pt", "4i", 0.3491, 0, 0.0563], ["Pt", "4i", 0.366, 0, 0.8093], ["Sb", "4i", 0.2046, 0, 0.1001], ["Sb", "4i", 0.3439, 0, 0.5457], ["Sb", "4i", 0.4859, 0, 0.236]], "relaxed_in": "r²SCAN", "starting_structure": "a calculated one from the Alexandria database"}, "ground_state": {"method": "r²SCAN", "program": "dft", "energy_above_hull_meV_per_atom": 27, "magnetic_order": "none"}, "notes_on_the_results": {"notes": ["By Löwdin's projections in the DFT code, Pt1's d orbitals hold 9.07 electrons, and dxy + dx²−y² − (dxz + dyz)/2 − dz² is −0.08, with z along the axis of Vzz; Pt2's d orbitals hold 9.10 electrons, and dxy + dx²−y² − (dxz + dyz)/2 − dz² is 0.00, with z along the axis of Vzz; Pt4's d orbitals hold 9.12 electrons, and dxy + dx²−y² − (dxz + dyz)/2 − dz² is +0.04, with z along the axis of Vzz. These counts move charge from anions to cations, so they compare only between sites with like neighbours, and to about 0.03 electron. A positive imbalance makes Vzz more positive, but uneven p orbitals, which aren't counted, often outweigh it.", "The gradient at Pt1, Pt2, Pt3, Pt4 and Pt5 is what is left of large parts that cancel.", "At Sr1, Sr2, Sb1, Sb2 and Sb3, a coarser mesh of k-points may change the gradient by up to a quarter, or by 0.04 × 10²¹ V/m² where it is small.", "We haven't compared a gradient at Pt1, Pt2, Pt3, Pt4 and Pt5 with measurement, so the known error doesn't cover it.", "Where the asymmetry is near 1, Vzz's sign and axis say little."]}, "run_times": {"this_property": ["r²SCAN single point with electric field gradients (18 atoms, 480 k-points): 1.9 min on 16 vCPUs (Intel Xeon).", "r²SCAN single point with electric field gradients on a coarser k-mesh as a check (18 atoms, 240 k-points): 5.0 min on 4 vCPUs (Intel Xeon).", "r²SCAN single point (18 atoms, 240 k-points): 30 s on 16 vCPUs (AMD EPYC).", "Together these used 58 vCPU-minutes."]}}